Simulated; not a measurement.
{"defect": "a vacancy of O", "passivant": "H", "place": "0.0 Å into the amorphous SiO₂ from interface 1, relaxed Si₀.₂₅Ge₀.₇₅(001) under SiO₂", "stack": "SiO₂ on relaxed Si₀.₂₅Ge₀.₇₅(001)", "series": ["the passivants of one O vacancy (at O143, a vacancy of O) in a stack of SiO₂ on relaxed Si₀.₂₅Ge₀.₇₅(001), by the passivant", "H, at the vacancy that O143 leaves in a stack of SiO₂ on relaxed Si₀.₇₅Ge₀.₂₅(001), and in stacks of the same bonding, by the channel's share of Ge"], "model": "The clean cell has 212 atoms and is 11.2 × 11.2 Å in the plane. It repeats 18 Å of Si₀.₂₅Ge₀.₇₅ and 12 Å of amorphous SiO₂, with no vacuum. In the plane the Si₀.₂₅Ge₀.₇₅ has r²SCAN's lattice constant (a = 5.611 Å). The alloy is ordered, but its atoms that bond to the film's anions are all Si, and those that bear H are Ge. Its band edges are those of a 16-atom cell of another order, which in r²SCAN lay within 0.06 eV (about 10% of the gap) of the mean of six random 64-atom ones. The film is one small, fully bonded network of about 2.2 g/cm³, which stands in for the glass. The channel's atoms with one, two and three bonds to O number 5, 2 and 1 at interface 1, and 4, 3 and 2 at interface 2. The cell has the bonds of a model of SiO₂ on relaxed Si₀.₅Ge₀.₅(001). That is one of 48 networks that were annealed by switching bonds under a model of springs, with four H atoms on chosen sorts of site. The learned potential PET-MAD relaxed the lowest, and r²SCAN chose among eight for a low energy, a clean gap, a small field in the channel and a usual density. The cell was aged until 47 anneals and pushes with PET-MAD proposed nothing that r²SCAN put 0.01 eV lower. r²SCAN then relaxed its atoms and its period. A real interface has many local structures, and this is only one. The alloy's order has two planes of pure Ge and two of half Ge in turn, which a trend with depth will follow.", "method": "Plane-wave PAW DFT in our DFT code, with waves that fade out about a cutoff of 510 eV and end at 561, the one k-point (¼, ¼, ¼) and 0.01 eV of Gaussian smearing. The meta-GGA r²SCAN and the screened hybrid HSE06 each relaxed all the atoms, at a fixed lattice. The learned potential PET-MAD, which knows no charge, relaxed 48 starts of the bare defect and 50 with the passivant, and proposed their forms. Rough neutral single points, and then the relaxed states' orbitals, suggested which charges could be stable with the Fermi level between about -1.6 and 2.5 eV on HSE06's scale below. No charge past ±4 was tried, nor past ±2 in a cell that differs from the clean one only by an O atom or an added H. r²SCAN relaxed the likeliest forms, and any that were built by rule, with the charge +2, +1, 0, −1 or −2 when bare and +1, 0 or −1 with the passivant. In each charge that the bare defect or the passivated one held, it also relaxed any new form among the lowest two that another learned potential found from those forms and 32 or more distortions. For the bare and the passivated defect that search had two rounds, whose starts and forms are counted together, repeats included. The second had more and other distortions, and handed up to twice as many forms to r²SCAN. HSE06 relaxed the lowest of them, and further starts. Each charge's lowest state was then solved again with a free spin and a search for lower electronic states. A charge counts only if it stays at the defect, and its periodic images are removed by this study's own solution of Komsa and Pasquarello's model for layered dielectrics. The single points are only of the charges that HSE06 holds. So small a cell can't show a shallow level. A layer's band edges are calculated apart, in the same functional on a k-mesh, and lined up by the potential at its inner atoms. They are the bulk material's, and lack a thin layer's confinement, though a monolayer's are those of the lone sheet. A crystal's have r²SCAN's shift from spin–orbit coupling, which nothing else has, and a glass's lie in the tails of its bands. No energy has vibrations or temperature.", "known_errors": "Against 10 measured activation energies of H₂'s reaction with dangling bonds and of the H's loss, with zero-point terms, HSE06 was 0.35 eV off on average (16% of their size). That missed our marks, but beat predicting no change between like cases. The others' mean misses were: HISS 0.36 eV (17%), r²SCAN 0.39 eV (18%). At the Si and Ge of a channel, its barriers counted from H₂ in the gas were on average 0.33 eV too low (21%), and its energies to free an H atom 0.48 eV too high (18%). Some of the measured barriers count from H₂ dissolved in the oxide, which could move that first error by 0.1 eV (6%) either way. Those are all in Si, SiGe, SiC or SiO₂, and no other material's, passivant's or step's energy was checked. r²SCAN's anharmonic X–H stretches were on average 2.6% from 12 measured ones, some of them on free surfaces. That failed our check, as it did no better between like cases than predicting no change. Against 10 measured levels of dangling bonds at Si and SiC under SiO₂, HSE06 was 0.58 eV off on average (28% of the gap). That failed our check, as it did no better between like cases than predicting no change. On Si its +1/0 levels were on average 0.31 eV too low (28%), and its 0/−1 levels 0.13 eV too high (12%). On SiC those of a C adatom over a second-layer C, which may not be the measured centre, were 2.01 eV too high (62%). Against 46 measured levels of main-group defects in bulk crystals, placed in the middle of such stacks' channels, HSE06 gave a value for 43, and was 0.13 eV off on average (7% of the gap). That missed our marks, but beat predicting no change between like cases. Against 24 measured levels of transition metals placed likewise, HSE06 was 0.18 eV off on average (13% of the gap). That passed our check. Against 9 measured levels in insulators, which are less surely assigned, HSE06 gave a value for 7, and was 0.54 eV off on average (8% of the insulator's calculated gap), mostly too low. That missed our marks, but beat predicting no change between like cases. Against 36 measured valence offsets at insulators, HSE06 was 0.73 eV off on average (36% of their size), mostly too low. That missed our marks, but beat predicting no change between like cases. HSE06's isotropic hyperfine couplings were a median of 22% from 9 measured ones. That missed our marks, but beat predicting no change between like cases. This stack's HSE06 barrier for electrons from Si₀.₂₅Ge₀.₇₅ into amorphous SiO₂, as a mean over its interfaces, is 0.81 eV (26%) under one laboratory's measurement. A 4×4 k-mesh moved r²SCAN's formation energies of seven defects by up to 0.03 eV (about 1%) in a stack on Si that is 12 Å wide, and a Si vacancy's by 0.18 eV (about 5%) in one of 11 Å. The search for forms had one round unless the method says two, and it can miss a lower one, above all in a glass. After one round, a harder search put some charge over 0.1 eV lower in r²SCAN in 18 of 70 random defects, by 0.55 eV on average (19% of those formation energies) and up to 1.3. After two, a third round did so in 8 of 50 others, by 0.47 eV on average (23% of those formation energies) and up to 1.0. A state with fewer than two unpaired electrons had our DFT code's light search for lower electronic states, and its standard one lowered none of 180 such states. In 139 defects, VASP's r²SCAN levels on the same structures differed by 0.02 eV on average (0.8% of the first layer's HSE06 gap). In 73 cases drawn at random, a wider search from another seed found a passivated form over 0.1 eV lower in r²SCAN for 21, by up to 3.44 eV (74% of its binding energy). In 69 cases, VASP's r²SCAN binding energy on the same structures differed by 0.03 eV on average (0.5%).", "notes": ["The lone interstitial: In HSE06's charge +1 it brings the new bonds Ge56–H213 and Si64–H213. In HSE06's charge −1 it brings the new bond Si68–H213.", "Bare: The defect may have further levels in its own layer's wider gap, since a charge whose orbital lies in the bands of Si₀.₂₅Ge₀.₇₅ can't be kept on it here.", "Bare: At a level outside the gap of Si₀.₂₅Ge₀.₇₅, one of the two charges would in time give its carrier to those bands. It stays at the defect here, since this thin cell's gap is wider or its own atoms hold it.", "With the passivant: In charge 0 the atoms ended in different forms in HSE06 and r²SCAN, so part of their difference is one of structure."], "conventions": "Edges, levels and orbitals count from each functional's own valence edge of Si₀.₂₅Ge₀.₇₅, where that layer comes nearest to the bare defect, though a lone interstitial inside that layer counts from the edge at its own place. A built-in field makes that edge vary with depth, which moves any energy that changes the charge. A binding energy is what it takes to remove the passivant, and a reaction energy is negative where passivation gives energy off. An energy at an edge or at mid-gap has the Fermi level there in Si₀.₂₅Ge₀.₇₅, and each defect in its lowest held charge. Atoms keep their numbers in the clean stack, added ones follow those, and z runs across the layers. Each near atom is at its periodic image nearest the defect, so a bond may cross the cell's edge. An IAO charge is an atom's charge in our DFT code's intrinsic atomic orbitals.", "band_edges_eV": {"HSE06": {"Si₀.₂₅Ge₀.₇₅": {"valence": 0.0, "conduction": 0.83}, "amorphous SiO₂": {"valence": -4.35, "conduction": 3.12}}, "HISS": {"Si₀.₂₅Ge₀.₇₅": {"valence": 0.0, "conduction": 1.11}, "amorphous SiO₂": {"valence": -4.92, "conduction": 3.62}}, "TASK": {"Si₀.₂₅Ge₀.₇₅": {"valence": 0.0, "conduction": 0.82}, "amorphous SiO₂": {"valence": -4.1, "conduction": 4.4}}, "r²SCAN": {"Si₀.₂₅Ge₀.₇₅": {"valence": 0.0, "conduction": 0.48}, "amorphous SiO₂": {"valence": -3.72, "conduction": 2.64}}, "G₀W₀ from HSE06, in the bulk crystal, on HSE06's scale, with no like correction to the defect's levels": {"known_error": "G₀W₀'s edges aren't shown to be better than the hybrids'. It has no vertex terms or vibrations, its gap of Si is 1.41 eV, or 26% over the 1.12 measured at room temperature, and a start from r²SCAN made seven crystals' gaps 6 to 15% narrower.", "Si₀.₂₅Ge₀.₇₅": {"valence": -0.53, "conduction": 0.48}}}, "binding_energy_eV": {"against a free H atom": {"with both in charge 0": {"HSE06": 1.03, "HISS": 1.07, "r²SCAN": 1.17}, "with both in charge −1": {"HSE06": 4.23, "HISS": 4.33, "r²SCAN": 4.33}, "at the valence edge": {"HSE06": 1.55, "HISS": 1.71, "r²SCAN": 1.49}, "at mid-gap": {"HSE06": 1.34, "HISS": 1.2, "r²SCAN": 1.53}, "at the conduction edge": {"HSE06": 1.75, "HISS": 1.75, "r²SCAN": 1.77}}, "against interstitial H, as found at one place 8.6 Å into the Si₀.₂₅Ge₀.₇₅": {"at the valence edge, where HSE06 gives that the charge +1": {"HSE06": 0.44, "r²SCAN": 0.45}, "at mid-gap, where HSE06 gives that the charge −1": {"HSE06": 0.5, "r²SCAN": 0.59}, "at the conduction edge, where HSE06 gives that the charge −1": {"HSE06": 0.5, "r²SCAN": 0.59}}}, "reaction_energy_at_mid-gap_eV": {"exchanging atoms with H₂ molecules": {"HSE06": 0.93, "HISS": 1.06, "r²SCAN": 0.8}}, "effect on the gap of Si₀.₂₅Ge₀.₇₅": {"bare, it is neutral across the gap; with the passivant, it has a deep level in the gap": ["HSE06", "HISS", "TASK", "r²SCAN"]}, "lowest_held_charges_as_the_Fermi_level_rises_through_that_gap": {"bare": {"HSE06": ["0"], "HISS": ["0"], "TASK": ["0"], "r²SCAN": ["0"]}, "passivated": {"HSE06": ["+1", "−1"], "HISS": ["+1", "−1"], "TASK": ["+1", "−1"], "r²SCAN": ["+1", "−1"]}}, "charge_transition_levels_eV": {"bare": {"0/−1, which are never the lowest together in HSE06": {"HSE06": 3.31, "HISS": 3.69, "TASK": 3.52, "r²SCAN": 3.03}, "0/−2": {"HSE06": 2.2, "HISS": 2.57, "TASK": 2.35, "r²SCAN": 1.94}, "−1/−2, which are never the lowest together in HSE06": {"HSE06": 1.09, "HISS": 1.46, "TASK": 1.18, "r²SCAN": 0.86}}, "passivated": {"+1/0, which are never the lowest together in HSE06": {"HSE06": 0.53, "HISS": 0.64, "TASK": 0.37, "r²SCAN": 0.32}, "+1/−1": {"HSE06": 0.32, "HISS": 0.53, "TASK": 0.13, "r²SCAN": 0.1}, "0/−1, which are never the lowest together in HSE06": {"HSE06": 0.1, "HISS": 0.43, "TASK": -0.11, "r²SCAN": -0.13}}}, "agreement_of_the_functionals": {"spread_of_the_binding_energy_at_mid-gap": "0.33 eV, or 25% of HSE06's binding energy", "all_give_the_reaction_with_the_elements_one_sign": true}, "bare_at_mid-gap_in_HSE06": [{"charge": "0", "net_spin_moment_mu_B": 0, "atoms": [{"atom": "Si105", "bonds_angstrom": {"O150": 1.641, "O209": 1.644, "Ge102": 2.418, "Si103": 2.432}, "bond_angles_degrees": [104.5, 105.2, 105.9, 108.1, 115.4, 116.9], "iao_charge": 1.05, "iao_charge_in_the_clean_stack": 1.49}, {"atom": "Si103", "bonds_angstrom": {"O201": 1.668, "Si96": 2.395, "Si105": 2.432, "Ge95": 2.502}, "bond_angles_degrees": [103.2, 104.1, 110.2, 110.6, 113.0, 115.4], "iao_charge": 0.52, "iao_charge_in_the_clean_stack": 1.08}], "distances_across_the_defect_angstrom": {"Si105–Si103": 2.43}, "new_bonds_angstrom": {"Si103–Si105": 2.43}, "largest_move_of_a_host_atom_angstrom": {"within 5 Å": 0.45, "beyond": 0.16}, "included_correction_for_periodic_images_eV": 0.0}], "passivated_in_HSE06": [{"charge": "+1", "net_spin_moment_mu_B": 0, "atoms": [{"atom": "H213", "bonds_angstrom": {"Si105": 1.633, "Si103": 1.661}, "bond_angles_degrees": [169.3], "iao_charge": -0.21}, {"atom": "Si105", "bonds_angstrom": {"O150": 1.602, "O209": 1.612, "H213": 1.633, "Ge102": 2.408}, "bond_angles_degrees": [96.3, 101.4, 104.2, 110.3, 112.2, 127.4], "iao_charge": 1.31, "iao_charge_in_the_clean_stack": 1.49}, {"atom": "Si103", "bonds_angstrom": {"O201": 1.63, "H213": 1.661, "Si96": 2.358, "Ge95": 2.464}, "bond_angles_degrees": [98.1, 98.8, 110.0, 110.5, 113.3, 123.4], "iao_charge": 0.81, "iao_charge_in_the_clean_stack": 1.08}], "distances_across_the_defect_angstrom": {"Si105–Si103": 3.28}, "new_bonds_angstrom": {"Si103–H213": 1.66, "Si105–H213": 1.63}, "largest_move_of_a_host_atom_angstrom": {"within 5 Å": 0.2, "beyond": 0.08}, "localised_orbitals": [{"eV": 0.99, "spin": "both", "filling": 0.0, "share_on_the_near_atoms": 0.51, "largest_shares": {"Si103": 0.17, "H213": 0.1, "Si105": 0.06, "Ge87": 0.04}}], "included_correction_for_periodic_images_eV": 0.06}, {"charge": "0", "net_spin_moment_mu_B": 1, "atoms": [{"atom": "H213", "bonds_angstrom": {"Si103": 1.497}, "iao_charge": -0.11}, {"atom": "Si105", "bonds_angstrom": {"O209": 1.636, "O150": 1.639, "Si103": 2.406, "Ge102": 2.437}, "bond_angles_degrees": [104.9, 105.8, 106.5, 108.9, 112.6, 117.1], "iao_charge": 1.05, "iao_charge_in_the_clean_stack": 1.49}, {"atom": "Si103", "bonds_angstrom": {"H213": 1.497, "O201": 1.651, "Si96": 2.384, "Si105": 2.406}, "bond_angles_degrees": [102.5, 103.8, 105.0, 112.6, 114.3, 118.7], "iao_charge": 0.61, "iao_charge_in_the_clean_stack": 1.08}, {"atom": "Ge95", "bonds_angstrom": {"Si98": 2.364, "Ge84": 2.416, "Ge85": 2.416}, "bond_angles_degrees": [110.9, 112.5, 114.1], "iao_charge": -0.09, "iao_charge_in_the_clean_stack": -0.13}], "distances_across_the_defect_angstrom": {"Si105–Si103": 2.41}, "new_bonds_angstrom": {"Si103–Si105": 2.41, "Si103–H213": 1.5}, "broken_bonds_angstrom": {"Ge95–Si103": 3.41}, "largest_move_of_a_host_atom_angstrom": {"within 5 Å": 0.59, "beyond": 0.64}, "hirshfeld_spins": {"Ge95": 0.42, "Si103": 0.08}, "hyperfine_couplings_MHz": [{"atom": "Ge95", "isotope": "Ge-73", "isotropic": -131.0, "principal_values": [-178.9, -107.1, -106.8]}, {"atom": "Si103", "isotope": "Si-29", "isotropic": -116.7, "principal_values": [-134.4, -108.4, -107.4]}, {"atom": "H213", "isotope": "H-1", "isotropic": 36.3, "principal_values": [24.5, 26.6, 57.7]}, {"atom": "Ge77", "isotope": "Ge-73", "isotropic": -21.0, "principal_values": [-25.5, -19.1, -18.5]}], "localised_orbitals": [{"eV": -0.04, "spin": "up", "filling": 1.0, "share_on_the_near_atoms": 0.56, "largest_shares": {"Ge95": 0.3, "H213": 0.1, "Ge85": 0.05, "Ge77": 0.05}}, {"eV": 0.99, "spin": "down", "filling": 0.0, "share_on_the_near_atoms": 0.5, "largest_shares": {"Ge95": 0.25, "H213": 0.08, "Ge85": 0.04, "Si98": 0.04}}], "included_correction_for_periodic_images_eV": 0.0}, {"charge": "−1", "net_spin_moment_mu_B": 0, "atoms": [{"atom": "H213", "bonds_angstrom": {"Si103": 1.514}, "iao_charge": -0.17}, {"atom": "Si105", "bonds_angstrom": {"O209": 1.654, "O150": 1.655, "Si103": 2.414, "Ge102": 2.429}, "bond_angles_degrees": [102.9, 104.3, 111.2, 112.0, 112.5, 113.2], "iao_charge": 1.02, "iao_charge_in_the_clean_stack": 1.49}, {"atom": "Si103", "bonds_angstrom": {"H213": 1.514, "O201": 1.725, "Si105": 2.414, "Si96": 2.546, "Ge95": 2.564}, "iao_charge": 0.48, "iao_charge_in_the_clean_stack": 1.08}], "distances_across_the_defect_angstrom": {"Si105–Si103": 2.41}, "new_bonds_angstrom": {"Si103–Si105": 2.41, "Si103–H213": 1.51}, "largest_move_of_a_host_atom_angstrom": {"within 5 Å": 0.55, "beyond": 0.16}, "included_correction_for_periodic_images_eV": 0.03, "near_atoms_angstrom": {"Si103": [0.08, 0.7, -0.1], "H213": [-1.15, 0.33, 0.7], "Si105": [1.69, -0.74, 0.99], "Ge95": [-1.18, -0.74, -1.81], "O201": [0.05, 2.3, 0.53], "O150": [1.07, -1.55, 2.29], "Si96": [1.5, 1.82, -1.89], "O209": [2.94, 0.14, 1.62], "O186": [0.33, 1.58, 3.06], "Si123": [-0.09, 2.79, 2.05], "O193": [-1.41, -1.11, 3.06], "Si98": [-2.67, -2.27, -0.66], "Ge102": [2.81, -2.21, -0.59], "Si119": [-0.26, -2.22, 2.92], "O179": [-0.78, -3.38, 1.95], "O189": [-3.68, -1.46, 0.41], "Ge84": [-2.7, 0.55, -3.27], "H107": [-2.94, 3.41, 0.53], "H106": [3.71, -3.22, 0.14]}}], "hydrogen's_vibrations_in_r²SCAN": {"charge": "−1", "stretches_with_only_that_bond's_atoms_moving_per_cm": [{"bond": "Si103–H213", "length_angstrom": 1.516, "with_H": {"harmonic": 1991, "anharmonic_fundamental": 1916}, "with_D": {"harmonic": 1433, "anharmonic_fundamental": 1394}}], "harmonic_modes_of_its_H_with_all_other_atoms_held_per_cm": [614, 989, 1964], "their_zero_point_energy_eV": {"H": 0.221, "D": 0.156}}, "higher_forms_with_the_passivant": {"charge +1": {"HSE06": [{"eV_higher": 0.12, "net_spin_moment_mu_B": 0, "new_bonds_angstrom": {"Ge95–H213": 1.8, "Si103–Si105": 2.42, "Si103–H213": 1.61}, "broken_bonds_angstrom": {"Ge95–Si103": 3.36}}], "r²SCAN": [{"eV_higher": 0.13, "net_spin_moment_mu_B": 0, "new_bonds_angstrom": {"Ge95–H213": 1.79, "Si103–Si105": 2.42, "Si103–H213": 1.61}, "broken_bonds_angstrom": {"Ge95–Si103": 3.36}}, {"eV_higher": 0.3, "net_spin_moment_mu_B": 0, "new_bonds_angstrom": {"Si96–H213": 1.65, "Si103–Si105": 2.43, "Si103–H213": 1.62}, "broken_bonds_angstrom": {"Si96–Si103": 3.21}}, {"eV_higher": 0.67, "net_spin_moment_mu_B": 0, "new_bonds_angstrom": {"Si103–Si105": 2.41, "O150–H213": 1.01}}, {"eV_higher": 0.77, "net_spin_moment_mu_B": 0, "new_bonds_angstrom": {"Si103–Si105": 2.44, "O201–H213": 0.98}}, {"eV_higher": 0.84, "net_spin_moment_mu_B": 0, "new_bonds_angstrom": {"Si103–Si105": 2.42, "O186–H213": 1.04}}]}, "charge 0": {"HSE06": [{"eV_higher": 0.1, "net_spin_moment_mu_B": 1, "new_bonds_angstrom": {"Si105–H213": 1.48}}], "r²SCAN": [{"eV_higher": 0.1, "net_spin_moment_mu_B": 1, "new_bonds_angstrom": {"Si105–H213": 1.48}}, {"eV_higher": 0.3, "net_spin_moment_mu_B": 1, "new_bonds_angstrom": {"Si103–H213": 1.48}}]}, "charge −1": {"r²SCAN": [{"eV_higher": 0.34, "net_spin_moment_mu_B": 0, "new_bonds_angstrom": {"Si103–Si105": 2.43, "Si105–H213": 1.61}}, {"eV_higher": 0.38, "net_spin_moment_mu_B": 0, "new_bonds_angstrom": {"Si105–H213": 1.48}}, {"eV_higher": 0.46, "net_spin_moment_mu_B": 0, "new_bonds_angstrom": {"Si103–Si105": 2.4, "Si103–H213": 1.62}}, {"eV_higher": 0.57, "net_spin_moment_mu_B": 0, "new_bonds_angstrom": {"Si105–H213": 1.47}}, {"eV_higher": 3.08, "net_spin_moment_mu_B": 0, "new_bonds_angstrom": {"O150–H213": 0.97}, "broken_bonds_angstrom": {"Si105–O150": 2.41}}, {"eV_higher": 3.24, "net_spin_moment_mu_B": 0, "new_bonds_angstrom": {"O209–H213": 0.97}}]}}, "run_times": ["r²SCAN relaxation in our DFT code, 84 runs (211 to 213 atoms): 55 to 1,708 s each on 16 vCPUs (AMD EPYC, AMD EPYC 9755, Intel Xeon, Intel Xeon 6975P-C, Intel Xeon Platinum 8488C).", "search of the defect's forms with the learned potential PET-MAD, 7 runs (211 to 213 atoms): 147 to 351 s each on 16 vCPUs (AMD EPYC, Intel Xeon).", "r²SCAN single point with a search for lower states in our DFT code, 11 runs (211 to 213 atoms): 140 to 776 s each on 16 vCPUs (AMD EPYC, Intel Xeon).", "r²SCAN rough single points on the proposed forms in our DFT code, 17 runs (211 to 213 atoms): 43 to 285 s each on 16 vCPUs (AMD EPYC, AMD EPYC 9755, AMD EPYC 9R45, Intel Xeon, Intel Xeon 6975P-C).", "relaxations with a learned potential, and not DFT, 23 runs (211 to 213 atoms): 3 to 16 s each on one shared H100.", "HSE06 relaxation in our DFT code, 9 runs (211 to 213 atoms): 267 to 1,423 s each on 16 vCPUs (AMD EPYC, Intel Xeon, Intel Xeon 6975P-C).", "HSE06 single point with a search for lower states in our DFT code (212 atoms): 38 s on one H200.", "HSE06 relaxation in our DFT code, 7 runs (211 to 213 atoms): 349 to 1,324 s each on 32 vCPUs (AMD EPYC, Intel Xeon).", "HSE06 single point with a search for lower states in our DFT code, 9 runs (211 to 213 atoms): 597 to 1,480 s each on 32 vCPUs (AMD EPYC, Intel Xeon).", "HISS single point with a search for lower states in our DFT code, 6 runs (211 to 212 atoms): 611 to 1,388 s each on 32 vCPUs (AMD EPYC, Intel Xeon).", "HISS single point with a search for lower states in our DFT code (212 atoms): 64 s on one H100.", "TASK single point with a search for lower states in our DFT code, 7 runs (211 to 212 atoms): 139 to 479 s each on 16 vCPUs (AMD EPYC, AMD EPYC 9755, Intel Xeon, Intel Xeon 6975P-C, Intel Xeon Platinum 8259CL).", "r²SCAN displacements of hydrogen in our DFT code (212 atoms): 413 s on 16 vCPUs (AMD EPYC).", "r²SCAN relaxation in our DFT code, 7 runs (212 atoms): 13 to 24 s each on one H100."]}